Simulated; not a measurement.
{"formula": "FrPbBiCl6", "space_group": "P312", "property": "refractive index and optical absorption", "method": {"name": "r²SCAN+rVV10 by independent particles, moved to HSE06's gap, without excitons, local fields, phonons or spin–orbit coupling", "program": "dft", "known_error": "In our tests on 54 crystals with direct gaps over 1.2 eV, it missed the refractive index measured below the gap by 3% on average, while Abbe numbers were about a quarter too high, and absorption near the edge was often only half the measured."}, "notes": ["If p, d or f levels of Pb and Bi form a band edge, spin–orbit coupling mixes them, which can brighten a weak or forbidden transition, though not one that parity forbids.", "The onsets share the error of HSE06's gap. In our tests on ten halides of Tl or Pb, HSE06 without spin–orbit coupling missed the measured gap by 0.3 eV on average, either way.", "In our tests on five halides of Tl or Pb, HSE06's gap with the coupling was 0.4 to 1.0 eV narrower than the measured one.", "The remaining notes are on the crystal's structure and ground state.", "Nearly all the compounds of Fr from which the hull is built are copies of like elements' compounds, so a missing competing phase is likelier than usual.", "Without spin–orbit coupling, the gap in r²SCAN+rVV10 of a compound of Pb, Bi or Po can be far wider than the real one, as it is in PbTe and Bi₂Te₃.", "With spin–orbit coupling a gap in r²SCAN+rVV10 is usually too narrow, so it needn't be nearer the real one than the gap without."], "caution": "Some of these results are doubtful; see the notes after them.", "structure": {"cell": {"a": 7.366, "c": 7.393}, "sites": [["Fr", "1a", 0, 0, 0], ["Pb", "1d", "1/3", "2/3", 0.5], ["Bi", "1f", "2/3", "1/3", 0.5], ["Cl", "6l", 0.3915, 0.0171, 0.7186]], "relaxed_in": "r²SCAN+rVV10", "starting_structure": "a guess, made by putting other elements into another crystal's structure, with its cell estimated from like compounds, by learned potentials and a fit to DFT's volumes"}, "values": {"refractive_index_at_long_wavelengths": 1.82, "electronic_permittivity": 3.33, "refractive_index_at_589_nm": 1.88, "refractive_index_at_589_nm_by_polarisation": {"across c": 1.88, "along c": 1.87}, "birefringence_at_long_wavelengths": 0.012, "birefringence_at_589_nm": 0.015, "abbe_number": 22, "onset_of_direct_absorption_at_1_per_μm_eV": 4.73, "onset_above_band_gap_eV": 0.27, "onset_of_direct_absorption_at_10_per_μm_eV": 4.96, "direct_absorption_at_589_nm_per_μm": 0, "efficiency_of_an_ideal_solar_cell_0.5_μm_thick_by_direct_absorption_percent": 0.0}, "ground_state": {"method": "r²SCAN+rVV10", "program": "dft", "energy_above_hull_meV_per_atom": 71, "magnetic_order": "none"}, "notes_on_the_results": {"notes": ["Every transition is moved up by 0.54 eV, which makes the least direct gap 4.49 eV, as in HSE06. The band gap in HSE06 is 4.46 eV, and without phonons nothing is absorbed between the two.", "The transition across r²SCAN+rVV10's least direct gap, at A, is forbidden or nearly so: its Kane energy 2|p|²/m is under 0.01 eV. The first transition at that point whose mean Kane energy is 1 eV or more lies 0.22 eV higher.", "The polarisations' onsets lie close together: their spread, from where one reaches 1 per μm to where all do, is 0.05 eV.", "Up to 11 eV, the mean ε₂, smoothed by 0.1 eV, has peaks of 4.6 at 5.4 eV, 8.2 at 6.3 eV, 4.7 at 7.2 eV and 1.3 at 8.4 eV.", "Spin–orbit coupling, which is left out, narrows the least direct gap by 0.89 eV, and may move the onsets by as much."]}, "run_times": {"this_property": ["HSE06 single point with band energies (9 atoms, 3×3×3 k-mesh, bands at 6 k-points): 30 s on 16 vCPUs (Intel Xeon).", "r²SCAN+rVV10 single point with independent-particle optics, 2 runs (9 atoms, 4×4×4 k-mesh): 44 s (1 k-point for the optics, 28 empty bands) and 9.1 min (59 empty bands, k·p interpolation between the k-points) on 4 vCPUs (Intel Xeon).", "Together these used 47 vCPU-minutes."]}}